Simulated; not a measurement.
{"film": "TiN", "face": "TiN(100)", "precursor": "Ti(N(CH3)2)2Cl2", "co_reactants": ["(CH3)3CNH2"], "about": "A calculated cycle of thermal atomic layer deposition (ALD), in growth on one face of the film itself, so it says nothing of nucleation on another material. Its values are calculated, and use a measurement only where they say so. The precursor and the process may never have been tried, and volatility wasn't calculated. * marks an adsorbed species, (g) a gas and (s) a solid. Formulas show which atoms are joined, and no multiple bonds.", "caveat": "In rev-vdW-DF2's tests of this slab with Cl, CO and an adatom, a finer k-mesh than the energies' moved an energy of adsorption by up to 0.03 eV (1.4%), a wider cell (where the site was the same) by 0.010 eV (0.5%), and more held layers by 0.12 eV (6.2%), where the percentages are of those energies' mean size. Its low work function can bring the program's warning of density in the vacuum, but 7.5 Å more vacuum moved the energies of NH₃, NH₂ and Br by under 0.001 eV (0.1% of their binding). Vibrations are taken on a rigid slab, so by the reduced mass the stretch of a bond to one of its N, other than H's, can be a quarter or more too low.", "series": ["Thermal ALD on TiN(100) with (CH3)3CNH2, in which the metal's precursor changes", "Thermal ALD on TiN(100) from Ti(N(CH3)2)2Cl2, in which the co-reactant changes", "Thermal ALD from Ti(N(CH3)2)2Cl2 and (CH3)3CNH2, in which the film or its face changes"], "conditions": "Ti(N(CH3)2)2Cl2 at 10 Pa for 2 s, then (CH3)3CNH2 at 100 Pa for 10 s, each followed by 5 s in vacuum.", "method": {"slab": "The slab was cut from the crystal at rev-vdW-DF2's lattice (a = 4.230 Å), and is 6.4 Å thick, with its lowest 50% of atoms held and N and Ti outermost. In rev-vdW-DF2 it had the lowest surface energy of 6 endings with the film's own formula, of 6 low-index faces that aren't polar, each in its smallest cell.", "dft": "Plane-wave PAW DFT in our DFT code. Each adsorbed fragment and each step was calculated alone on a slab about 11 to 14 Å wide. Learned potentials proposed poses and paths, and rev-vdW-DF2 gave the structures and the adsorbates' harmonic vibrations. r²SCAN+rVV10, optB88-vdW and RPBE are single points on those. optB88-vdW is close kin to rev-vdW-DF2, so their agreement shows little. RPBE has no dispersion, and can leave a molecule unbound on those structures, which acts as a false barrier to its landing, so its kinetics means little for bulky precursors.", "network": "The steps were listed by rule: the loss of each ligand, the scissions of small fragments, chosen transfers of H and of ligands, and the ways to volatile products. A step outside that list may be faster. A metal complex or silane that any of our cycles doses is taken only in the pose in which it lands, even where a step makes it on the face. Some have a form that is lower by 0.2 to about 2 eV, so such a step can be far too slow. A larger ligand breaks down only by the one or two routes that a rough search with the learned potential PET-MAD found easiest, and takes H in one order. That choice matters: for one Ru precursor, adding other cycles' carbon fragments cut the growth 7 to 600 times, and the precursor's own deposition thousands of times. On a nitride the metal can also take one NH3, or a fragment of it, which may have fewer H as ligands leave. It keeps that while its other ligands leave in one assumed order. The metal and its N then join a nitride as at a kink, bare or with one adsorbed O, or in the further run with one halogen, and nitrides can grow in every run. No N bridges two adsorbed metal atoms, and the slab's own N can be bonded to, but leaves only by way of the solid. An amine or a hydrazine gives the metal N only by breaking on the face. For crowding, species with only N, H and the metal count as a co-reactant's, whichever reactant brought their N.", "rates": "Harmonic transition-state theory, on the adsorbates' own modes less a saddle's lowest, with those under 50 cm⁻¹ raised to that, and ideal gases with their full entropy. There's no tunnelling, and equivalent paths count once. Diffusion and a molecule's landing in its adsorbed state are assumed to have no barrier. An atom joins or leaves a solid, with no barrier, as a bare adatom. On a flat face a lone one usually lies well above the solid, so the last ligand may leave more easily at a real step or island. A metal atom can also do so with one of the face's O, as at a kink, and in a further run with one halogen. Either can give etching, which may or may not be real. Where DFT's layers of a compound film's own elements, or of Al or Zn, gather into islands, atoms also pass straight between those and the solids, which can speed etching as well as growth, though a step's values are a lone adatom's. Other atoms first have to leave theirs.", "simulation": "Our own mean-field rate equations, with 15 sites a nm² and nothing fitted to measurements, ran from the clean face for up to 100 cycles. Residues can go on building up for thousands, so even a growth that isn't marked as still changing may later fall, or stop. By-products never return, one with a metal, Si or B but no C or H leaves no faster than its vapour pressure in that functional allows (where it isn't also a reactant, and the calculated solids and 100 Pa of O2 can make it up; RPBE's is often many powers of ten above the others', and can give false etching), and the face keeps its structure. In a cycle, residues stay on top and block the face, and a solid that their chemical potentials favour is only noted. The precursor was also run by itself, on the steps that all its cycles on this face share, and once more with its metal's carbides, nitrides, oxides and phosphides free to grow and one atomic layer of the film within reach. Any carbon of its own can also become graphite, with no barrier, in a third such run, and in no other. In those three its own O, and its N except on a nitride, are crowded as its other fragments are. No other solid has a surface of its own, so the model can miss the growth of an oxide that ends a real window. The cycles ended sooner only where they repeated exactly, or were very slow to integrate. Any others are marked as still changing if their deposit varied by over 5% plus 0.005 atoms a nm² in the last 30, unless they swing. A swing's mean can depend on the time steps. The metal and each calculated compound of the film's two elements can grow, with no barrier to nucleation or to mixing, though a bare metal atom reaches a compound only through its pure solid, and one atomic layer of the earlier film can react in each cycle, or in the whole of a reactant's run by itself. Many windows rest on that depth. Bare foreign adatoms that are under 1e-20 a site name no solid, unless the face also holds islands of them, or bare carbon chains.", "crowding": "A fragment's binding weakens as in DFT's layers of it, or of one with the same two or more atoms other than H, and steeply beyond the densest, which a small cell can make too sharp for a large ligand. Any other, and NH3, is raised by the layer's spreading pressure times its van der Waals footprint, and if it's volatile by at most its binding. Any attraction in DFT's layers is left out, unless single atoms gather into islands. A gas with a calculated vapour pressure counts as volatile above 1e-4 Pa, a sharp switch that can itself start or stop the growth. Only this cycle's own layers lend their curves, so another cycle on this face may crowd the same fragment differently. A molecule that may lie on top of the layer takes almost no room, so one that evaporates slowly can pile up past a layer. A metal complex's saddle is raised as its reactants are, and any other by the mean of its two sides. There are no hydrogen bonds between unlike species, so NH3 and H2O are hindered too much. In 5678 of our rev-vdW-DF2 calculations of a fragment or a saddle in a layer of another, made after this rule was chosen, the mean rise was 0.52 eV, and 0.80 eV by this rule, whose mean error was 0.50 eV (77% of the rises' mean size). 40% of those layers were of O, CO, Cl or F, and 75% on pure metals. A full layer can jam, since a step's products need their whole size in it, which can give a false lack of growth. Growth can be very sensitive to those sizes: making one residue 7% smaller cut one cycle's a hundredfold, and giving fragments that differ only in H their own sizes, in place of one, moved some onsets by over 200 K, in several functionals alike. The model also assumes that H crowds only H, that bare metal atoms crowd only each other, that a co-reactant's own O, N, halogen, Si, B, Al or Zn species crowd only each other (but for O beside a halide or oxide precursor), and that all the rest crowd each other. In DFT's layers those groups do crowd each other. The assumption stands in for a real layer's defects and for reactions on top of it, so the groups' amounts can add up to more than a real face holds. One further run has a single group. Where a layer was calculated in two cells, and its lone fragment binds more strongly in the wider one than in the narrower, that gain is left out, as is any smaller repulsion."}, "checks_against_measurements": ["This model missed our pass mark against published processes (70% of each outcome right, and temperatures within 50 K, better than guessing their median and 75% in order). So did an earlier version, whose cases guided its changes. It ran at its own doses, on flat faces, and is fitted to no case, but wasn't built blind to any. Growth counted, self-limited or not, at any temperature that the paper tried, unless one foreign solid stayed favoured. The figures are rev-vdW-DF2's. Its new cases are too few for a pass. Of 6 processes that grew the metal, it grew it in 3, but all of those are just old cases with one more dose. In 6 that grew an oxide or a nitride, it grew no metal, but nothing else either. For 7 precursors, its temperatures of decomposition were a mean 219 K from the published ones (42% of the absolute temperature; +162 K with its sign), or 120 K (23%; +40 K) if their carbon can become graphite, against 85 K for guessing their median. Many of the published ones are only upper bounds, and one is disputed. On the old cases, which are no test of the changes, it grew the metal in 19 of the 24 that did (RPBE in 4, and rev-vdW-DF2 in 2 if every adsorbate crowds every other), and wrongly in 3 of the 11 that didn't. It was off by 78 K (16%; +58 K) in 18 lowest reported temperatures of growth, against 47 K for guessing, and by 267 K (50%; +255 K) in 8 of decomposition, or 126 K (24%; +37 K) with graphite, against 86 K. Temperatures outside 50 to 650 °C count as those ends, and without graphite 9 of the 15 precursors didn't decompose below 650 °C. Most of the processes that grew the metal burn the ligands of Ru, Rh or Ir, and none confirms the model's growth from a chloride, or of a silicide or an aluminide.", "The model also missed our pass mark on published processes for Co, Cu, Ni, Pt, W and four nitrides, with no silicide or aluminide among them. They were listed beforehand, but the model was then changed after runs on closely related cycles, and a few weren't calculated. In rev-vdW-DF2 it grew the metal in 13 of 15 that did (7 if every adsorbate crowds every other, and 4 in RPBE), though two of those were only a Cu precursor's own decomposition. The count stayed at 13 until more of nitrogen's steps were added, which made it 14, but that came after these results had been seen, so the gain is no test. It grew the metal in just 2 of 12 more that had been set aside as poorer tests. It grew a conducting nitride in 2 of 10 that did, and only from 450 °C. Of 28 that gave an oxide, another nitride or nothing, it wrongly grew the conductor in 11 (4 with that crowding), and nothing in 14. With O₂ or O₃ as the only co-reactant, all 12 processes of Co, Cu, Ni and W really gave oxides, but it gave the metal in 7. It was off by a mean 122 K (23% of the absolute temperature; +89 K with its sign) in 11 lowest reported temperatures of growth, most of all on the nitrides, against 79 K for guessing their median. In 11 temperatures of decomposition, many only bounds and none on Cu or Ni, it was off by 264 K (51%; +264 K), or 135 K (26%; +84 K) with graphite, against 66 K. Those figures count as 650 °C the 2 that didn't grow below that, and the 7 that didn't decompose (1 with graphite).", "Against the tabulated enthalpies of 26 whole reactions of 12 precursors (halides, carbonyls and RuO₄), for each molecule of precursor, the mean absolute error was 1.57 eV (47% of the mean size) in rev-vdW-DF2, 1.59 (47%) in r²SCAN+rVV10, 1.94 (57%) in optB88-vdW and 1.76 (52%) in RPBE. Every one was too far uphill in every method, so the methods' spread doesn't show this error. VASP repeated three of them in all but RPBE, and was a further 0.05 to 0.36 eV uphill (2% to 13% of the error). In rev-vdW-DF2, 93 differences between them of over 0.3 eV (5.1 on average) were 15% off, and 95% had the right sign. So rev-vdW-DF2 missed our pass mark (0.5 eV and 15%). For 3 that burn two precursors' ligands, the mean absolute error was 5.53 eV (8.9% of the mean size) in rev-vdW-DF2, 4.46 (7.1%) in r²SCAN+rVV10, 5.67 (9.1%) in optB88-vdW and 4.88 (7.8%) in RPBE. So rev-vdW-DF2 missed our pass mark (the same).", "Against 15 barriers of small molecules on Ru, Rh, Ir and NiAl, derived from measurements (three are those of functionals that match molecular beams, one of them RPBE), the mean absolute error was 0.41 eV (46% of the mean size) in rev-vdW-DF2, 0.50 (55%) in r²SCAN+rVV10, 0.35 (39%) in optB88-vdW and 0.16 (18%) in RPBE. On average rev-vdW-DF2 put the 7 from the gas 0.56 eV (77%) too low, the 5 splittings on the surface 0.29 eV (31%) too low and the 3 recombinations 0.28 eV (22%) too high. In rev-vdW-DF2, 29 differences between them of over 0.2 eV (0.87 on average) were 58% off, and 86% had the right sign. So rev-vdW-DF2 missed our pass mark (0.2 eV and 25%, with differences under 50% off and 85% right in sign). RPBE met it. Trends between faces are barely tested. No measured case had a halogen, a precursor or a large ligand, or was on Mo or a silicide.", "Against 9 binding energies of H, O and small molecules on Ru, Rh and Ir, derived from measurements, the mean absolute error was 0.33 eV (29% of the mean size) in rev-vdW-DF2, 0.49 (43%) in r²SCAN+rVV10, 0.33 (29%) in optB88-vdW and 0.29 (25%) in RPBE. In rev-vdW-DF2, all of them were too strong. RPBE's error is mostly that of NH₃ and two alkanes, which it binds too weakly or not at all. In rev-vdW-DF2, 7 differences between them of over 0.2 eV (0.61 on average) were 25% off, and 100% had the right sign. So rev-vdW-DF2 missed our pass mark (0.2 eV and 25%, with differences under 50% off and 85% right in sign). Trends between faces are barely tested. No measured case had a halogen, a precursor or a large ligand, or was on Mo or a compound."], "this_network": {"fragments": 112, "steps": {"with a saddle": 197, "with no saddle on their lowest proposed path": 4, "with an estimated top": 9, "dropped, since a fragment of theirs falls apart by itself": 2, "left out for want of a value": 4}, "layers": 14, "left_out": ["Ti(N(CH3)2)2Cl2* + H* → Ti(N(CH3)2)2Cl* + HCl*", "Ti(N(CH3)2)2(NH2)Cl2* + H* → Ti(N(CH3)2)2(NH2)Cl* + HCl*", "Ti(N(CH3)2)2(NH)Cl* + H* → Ti(N(CH3)2)2(NH)* + HCl*", "Ti(N(CH3)2)2NCl* + H* → Ti(N(CH3)2)2N* + HCl*"]}, "how_steps_are_given": "Each functional's list is the reaction energy and the barrier (electronic, in eV), and log10 of the rate constant per second at 200, 300 and 400 °C. All are for the bare face, and count from reactants that lie apart, so crowding changes them. A rate is the constant times each reactant's coverage, and a landing's is for one site at its dose's pressure. The bonds and the prefactor are rev-vdW-DF2's, and the prefactor goes with the electronic barrier at 300 °C. The lists of fastest steps rank only scissions, chosen transfers and desorption, and not additions or most other reverse steps, which may be faster.", "cycle": {"simulation": "rev-vdW-DF2's at 400 °C", "outcome": "no growth of TiN", "route": "A closed route for one unit of film, which doesn't run at any useful rate. It's pieced together from the commonest steps in any of that simulation's cycles, with a preference for taking up a co-reactant and for ordinary by-products.", "net": {"reaction": "Ti(N(CH3)2)2Cl2(g) + (CH3)3CNH2(g) → TiN(s) + 1/2 CH3CH(CH3)CH3(g) + 1/2 CH3C(CH2)CH3(g) + HN(CH3)2(g) + CH3NCH2(g) + 2 HCl(g)", "electronic energy, and free energy at 200, 300 and 400 °C with each gas at 1 bar, in eV": {"rev-vdW-DF2": [1.98, -0.29, -0.69, -1.08], "r²SCAN+rVV10": [2.21, -0.06, -0.45, -0.85], "optB88-vdW": [2.08, -0.19, -0.58, -0.98], "RPBE": [1.94, -0.34, -0.73, -1.13]}, "agreement": "The functionals agree on the sign at 300 °C, where they differ by up to 0.28 eV, or 46% of its mean size."}, "doses": [{"dose": "Ti(N(CH3)2)2Cl2", "sum": "Ti(N(CH3)2)2Cl2(g) → TiCl2* + HN(CH3)2(g) + CH3NCH2(g)", "steps": [{"step": "Ti(N(CH3)2)2Cl2(g) → Ti(N(CH3)2)2Cl2*", "rev-vdW-DF2": [-3.38, 0.0, 3.7, 3.7, 3.7], "r²SCAN+rVV10": [-3.93, 0.0, 3.7, 3.7, 3.7], "optB88-vdW": [-3.62, 0.0, 3.7, 3.7, 3.7], "RPBE": [-0.64, 0.0, 0.3, -0.7, -1.3]}, {"step": "Ti(N(CH3)2)2Cl2* → Ti(CH3NCH2)(N(CH3)2)Cl2* + H*", "rev-vdW-DF2": [1.1, 1.7, -2.7, 0.2, 2.3], "r²SCAN+rVV10": [0.97, 1.84, -4.2, -1.0, 1.2], "optB88-vdW": [1.06, 1.74, -3.1, -0.1, 2.0], "RPBE": [0.81, 1.34, 1.2, 3.4, 5.0], "bonds_at_the_saddle": "C–H 1.74 Å", "log10_prefactor": 15.2}, {"step": "Ti(CH3NCH2)(N(CH3)2)Cl2* → Ti(N(CH3)2)Cl2* + CH3NCH2*", "rev-vdW-DF2": [1.05, 1.12, 1.7, 3.9, 5.3], "r²SCAN+rVV10": [1.33, 1.33, 0.3, 2.7, 4.3], "optB88-vdW": [1.05, 1.08, 2.2, 4.2, 5.7], "RPBE": [0.88, 1.15, 1.5, 3.6, 5.2], "bonds_at_the_saddle": "Ti–C 3.49 Å", "log10_prefactor": 13.7}, {"step": "Ti(N(CH3)2)Cl2* → TiCl2* + N(CH3)2*", "rev-vdW-DF2": [0.99, 1.64, -4.4, -1.4, 0.7], "r²SCAN+rVV10": [0.91, 1.63, -4.2, -1.2, 0.9], "optB88-vdW": [0.94, 1.6, -3.9, -1.0, 1.1], "RPBE": [0.69, 1.58, -3.7, -0.8, 1.2], "bonds_at_the_saddle": "Ti–N 3.40 Å", "log10_prefactor": 13.1}, {"step": "N(CH3)2* + H* → HN(CH3)2*", "rev-vdW-DF2": [-0.65, 0.46, 7.0, 8.0, 8.6], "r²SCAN+rVV10": [-0.45, 0.67, 4.9, 6.2, 7.1], "optB88-vdW": [-0.53, 0.62, 5.4, 6.6, 7.4], "RPBE": [-0.55, 0.59, 5.6, 6.8, 7.6], "bonds_at_the_saddle": "N–H 1.53 Å", "log10_prefactor": 12.0}, {"step": "HN(CH3)2* → HN(CH3)2(g)", "rev-vdW-DF2": [1.03, 1.03, 6.9, 8.6, 9.7], "r²SCAN+rVV10": [1.15, 1.15, 5.6, 7.5, 8.8], "optB88-vdW": [1.12, 1.12, 5.9, 7.7, 9.0], "RPBE": [0.19, 0.19, 13.0, 13.1, 13.1], "log10_prefactor": 17.6}, {"step": "CH3NCH2* → CH3NCH2(g)", "rev-vdW-DF2": [1.04, 1.04, 6.4, 8.1, 9.3], "r²SCAN+rVV10": [1.16, 1.16, 5.1, 7.0, 8.4], "optB88-vdW": [1.13, 1.13, 5.5, 7.3, 8.7], "RPBE": [0.27, 0.27, 13.0, 13.1, 13.1], "log10_prefactor": 17.3}]}, {"dose": "(CH3)3CNH2", "sum": "TiCl2* + (CH3)3CNH2(g) → TiN(s) + 1/2 CH3CH(CH3)CH3(g) + 1/2 CH3C(CH2)CH3(g) + 2 HCl(g)", "steps": [{"step": "(CH3)3CNH2(g) → (CH3)3CNH2*", "rev-vdW-DF2": [-1.07, 0.0, 5.0, 4.9, 4.9], "r²SCAN+rVV10": [-1.21, 0.0, 5.0, 4.9, 4.9], "optB88-vdW": [-1.19, 0.0, 5.0, 4.9, 4.9], "RPBE": [-0.1, 0.0, 1.0, 1.1, 1.2]}, {"step": "(CH3)3CNH2* → CH3C(CH2)(CH3)NH2* + H*", "times": "1/2", "rev-vdW-DF2": [0.9, 1.36, -1.2, 1.1, 2.7], "r²SCAN+rVV10": [0.66, 1.35, -1.1, 1.2, 2.8], "optB88-vdW": [0.79, 1.42, -1.9, 0.5, 2.2], "RPBE": [1.0, 1.6, -3.7, -1.0, 0.9], "bonds_at_the_saddle": "C–H 1.58 Å", "log10_prefactor": 13.0}, {"step": "CH3C(CH2)(CH3)NH2* → CH3C(CH2)CH3* + NH2*", "times": "1/2", "rev-vdW-DF2": [0.14, 0.86, 5.6, 7.1, 8.2], "r²SCAN+rVV10": [0.15, 0.94, 4.8, 6.5, 7.7], "optB88-vdW": [0.06, 0.81, 6.1, 7.6, 8.6], "RPBE": [0.04, 0.77, 6.6, 8.0, 8.9], "bonds_at_the_saddle": "C–N 2.24 Å", "log10_prefactor": 14.7}, {"step": "(CH3)3CNH2* → CH3C(CH3)CH3* + NH2*", "times": "1/2", "rev-vdW-DF2": [0.46, 1.78, -3.0, 0.1, 2.3], "r²SCAN+rVV10": [0.2, 1.62, -1.3, 1.5, 3.5], "optB88-vdW": [0.31, 1.68, -1.9, 1.0, 3.0], "RPBE": [0.48, 1.69, -2.0, 0.9, 3.0], "bonds_at_the_saddle": "C–N 2.49 Å", "log10_prefactor": 15.8}, {"step": "CH3C(CH2)CH3* → CH3C(CH2)CH3(g)", "times": "1/2", "rev-vdW-DF2": [0.64, 0.64, 10.1, 11.1, 11.8], "r²SCAN+rVV10": [0.79, 0.79, 8.6, 9.9, 10.7], "optB88-vdW": [0.76, 0.76, 8.9, 10.1, 11.0], "RPBE": [-0.29, 0.0, 13.0, 13.1, 13.1], "log10_prefactor": 16.8}, {"step": "CH3C(CH3)CH3* + H* → CH3CH(CH3)CH3*", "times": "1/2", "rev-vdW-DF2": [-1.08, 0.48, 7.0, 8.0, 8.7], "r²SCAN+rVV10": [-0.82, 0.7, 4.7, 6.1, 7.0], "optB88-vdW": [-0.97, 0.65, 5.3, 6.6, 7.5], "RPBE": [-1.42, 0.6, 5.8, 7.0, 7.8], "bonds_at_the_saddle": "C–H 1.61 Å", "log10_prefactor": 12.3}, {"step": "CH3CH(CH3)CH3* → CH3CH(CH3)CH3(g)", "times": "1/2", "rev-vdW-DF2": [0.41, 0.41, 11.3, 11.9, 12.3], "r²SCAN+rVV10": [0.49, 0.49, 10.5, 11.2, 11.7], "optB88-vdW": [0.53, 0.53, 10.1, 10.9, 11.4], "RPBE": [-0.23, 0.0, 13.0, 13.1, 13.1], "log10_prefactor": 15.5}, {"step": "Ti(N(CH3)2)2(NH2)Cl* → Ti(N(CH3)2)2(NH)Cl* + H*", "rev-vdW-DF2": [0.47, 1.15, 2.1, 4.0, 5.3], "r²SCAN+rVV10": [0.3, 1.19, 1.7, 3.6, 5.0], "optB88-vdW": [0.37, 1.22, 1.4, 3.4, 4.8], "RPBE": [0.42, 1.22, 1.3, 3.3, 4.8], "bonds_at_the_saddle": "N–H 1.39 Å", "log10_prefactor": 14.1}, {"step": "Ti(N(CH3)2)2(NH)Cl* → Ti(N(CH3)2)2(NH)* + Cl*", "rev-vdW-DF2": [0.91, 1.09, 2.2, 4.2, 5.6], "r²SCAN+rVV10": [1.0, 1.19, 1.1, 3.3, 4.9], "optB88-vdW": [0.9, 1.08, 2.3, 4.3, 5.7], "RPBE": [0.43, 0.87, 4.6, 6.2, 7.3], "bonds_at_the_saddle": "Ti–Cl 3.99 Å", "log10_prefactor": 13.8}, {"step": "Ti(N(CH3)2)2(NH)* → Ti(N(CH3)2)2N* + H*", "rev-vdW-DF2": [0.59, 1.14, 0.9, 2.8, 4.2], "r²SCAN+rVV10": [0.4, 1.16, 0.7, 2.7, 4.1], "optB88-vdW": [0.48, 1.21, 0.2, 2.3, 3.7], "RPBE": [0.57, 1.22, 0.1, 2.2, 3.7], "bonds_at_the_saddle": "N–H 1.37 Å", "log10_prefactor": 12.9}, {"step": "Ti(N(CH3)2)2N* → Ti(N(CH3)2)N* + N(CH3)2*", "rev-vdW-DF2": [1.56, 1.92, -6.7, -3.3, -0.8], "r²SCAN+rVV10": [1.57, 2.03, -7.9, -4.2, -1.7], "optB88-vdW": [1.56, 1.91, -6.7, -3.2, -0.8], "RPBE": [1.34, 1.93, -6.9, -3.4, -0.9], "bonds_at_the_saddle": "Ti–N 3.85 Å", "log10_prefactor": 13.6}, {"step": "Ti(N(CH3)2)N* → TiN* + N(CH3)2*", "rev-vdW-DF2": [1.31, -6.6, -3.2, -0.8], "r²SCAN+rVV10": [1.41, 2.03, -8.4, -4.7, -2.1], "optB88-vdW": [1.27, 1.84, -6.4, -3.0, -0.6], "RPBE": [1.09, 1.85, -6.5, -3.1, -0.7], "bonds_at_the_saddle": "Ti–N 2.96 Å", "log10_prefactor": 13.2}, {"step": "TiCl2* + N(CH3)2* → Ti(N(CH3)2)Cl2*", "rev-vdW-DF2": [-0.99, 0.66, 4.8, 6.1, 6.9], "r²SCAN+rVV10": [-0.91, 0.72, 4.2, 5.5, 6.5], "optB88-vdW": [-0.94, 0.66, 4.8, 6.1, 6.9], "RPBE": [-0.69, 0.89, 2.4, 4.0, 5.2], "bonds_at_the_saddle": "Ti–N 3.40 Å", "log10_prefactor": 11.8}, {"step": "Ti(N(CH3)2)Cl2* → Ti(N(CH3)2)Cl* + Cl*", "rev-vdW-DF2": [0.75, 1.02, 2.1, 4.0, 5.3], "r²SCAN+rVV10": [0.62, 0.95, 2.8, 4.6, 5.8], "optB88-vdW": [0.69, 0.97, 2.6, 4.4, 5.7], "RPBE": [0.53, 0.95, 2.9, 4.6, 5.9], "bonds_at_the_saddle": "Ti–Cl 3.58 Å", "log10_prefactor": 13.0}, {"step": "Ti(N(CH3)2)Cl* + N(CH3)2* → Ti(N(CH3)2)2Cl*", "rev-vdW-DF2": [-0.9, 0.65, 4.8, 6.0, 6.8], "r²SCAN+rVV10": [-0.83, 0.71, 4.1, 5.4, 6.4], "optB88-vdW": [-0.86, 0.65, 4.8, 6.0, 6.9], "RPBE": [-0.52, 0.92, 1.9, 3.7, 4.9], "bonds_at_the_saddle": "Ti–N 3.41 Å", "log10_prefactor": 11.7}, {"step": "Ti(N(CH3)2)2Cl* + NH2* → Ti(N(CH3)2)2(NH2)Cl*", "rev-vdW-DF2": [-1.41, 0.14, 10.0, 10.3, 10.5], "r²SCAN+rVV10": [-1.51, 0.16, 9.8, 10.2, 10.4], "optB88-vdW": [-1.41, 0.14, 10.0, 10.3, 10.5], "RPBE": [-1.07, 0.38, 7.4, 8.2, 8.7], "bonds_at_the_saddle": "Ti–N 3.36 Å", "log10_prefactor": 11.6}, {"step": "TiN* → TiN(s), as at a kink, with no saddle by assumption", "reaction_energy_eV": {"rev-vdW-DF2": -4.02, "r²SCAN+rVV10": -4.18, "optB88-vdW": -3.94, "RPBE": -3.71}}, {"step": "Cl* + H* → HCl(g)", "times": "2", "note": "No minimum was found for HCl*, whose pieces stand for it.", "rev-vdW-DF2": [1.44, 1.44, -0.1, 2.5, 4.3], "r²SCAN+rVV10": [1.84, 1.84, -4.4, -1.0, 1.3], "optB88-vdW": [1.62, 1.62, -2.1, 0.9, 3.0], "RPBE": [1.11, 1.11, 3.4, 5.4, 6.8], "log10_prefactor": 15.2}]}]}, "competing_reactions": {"fastest_steps_of_each_reactant_and_ligand": {"Ti(N(CH3)2)2Cl2*": [{"step": "Ti(N(CH3)2)2Cl2* → Ti(N(CH3)2)2Cl* + Cl*", "rev-vdW-DF2": [0.94, 1.12, 1.8, 3.9, 5.3], "r²SCAN+rVV10": [0.99, 1.18, 1.2, 3.3, 4.9], "optB88-vdW": [0.94, 1.12, 1.9, 3.9, 5.4], "RPBE": [0.57, 1.03, 2.8, 4.7, 6.0], "bonds_at_the_saddle": "Ti–Cl 3.60 Å", "log10_prefactor": 13.7}, {"step": "Ti(N(CH3)2)2Cl2* + H* → Ti(N(CH3)2)Cl2* + HN(CH3)2*", "note": "Its top is the highest of several saddles.", "rev-vdW-DF2": [0.46, 1.36, -0.7, 1.8, 3.6], "r²SCAN+rVV10": [0.75, 1.58, -3.0, -0.1, 2.0], "optB88-vdW": [0.57, 1.48, -2.0, 0.8, 2.8], "RPBE": [0.02, 1.07, 2.4, 4.4, 5.9], "bonds_at_the_saddle": "Ti–N 2.08 Å, N–H 1.33 Å", "log10_prefactor": 13.8}, {"step": "Ti(N(CH3)2)2Cl2* → Ti(CH3NCH2)(N(CH3)2)Cl2* + H*", "values": "as above"}, {"step": "Ti(N(CH3)2)2Cl2* → Ti(N(CH3)2)2Cl2(g)", "rev-vdW-DF2": [3.38, 3.38, -12.7, -6.6, -2.4], "r²SCAN+rVV10": [3.93, 3.93, -18.6, -11.5, -6.5], "optB88-vdW": [3.62, 3.62, -15.3, -8.7, -4.2], "RPBE": [0.64, 0.64, 13.0, 13.1, 13.1], "log10_prefactor": 23.1}], "(CH3)3CNH2*": [{"step": "(CH3)3CNH2* → (CH3)3CNH2(g)", "rev-vdW-DF2": [1.07, 1.07, 6.6, 8.4, 9.6], "r²SCAN+rVV10": [1.21, 1.21, 5.1, 7.2, 8.6], "optB88-vdW": [1.19, 1.19, 5.3, 7.3, 8.7], "RPBE": [0.1, 0.1, 13.0, 13.1, 13.1], "log10_prefactor": 17.8}, {"step": "(CH3)3CNH2* → (CH3)3CNH* + H*", "rev-vdW-DF2": [0.73, 1.05, 2.9, 4.6, 5.8], "r²SCAN+rVV10": [0.51, 1.03, 3.1, 4.8, 5.9], "optB88-vdW": [0.6, 1.09, 2.6, 4.3, 5.5], "RPBE": [0.65, 1.14, 2.0, 3.8, 5.1], "bonds_at_the_saddle": "N–H 1.52 Å", "log10_prefactor": 13.9}, {"step": "(CH3)3CNH2* → CH3C(CH2)(CH3)NH2* + H*", "values": "as above"}], "N(CH3)2*": [{"step": "N(CH3)2* → CH3NCH2* + H*", "rev-vdW-DF2": [1.05, 1.05, 2.9, 4.5, 5.7], "r²SCAN+rVV10": [1.1, 1.1, 2.2, 3.9, 5.2], "optB88-vdW": [1.01, 1.01, 3.1, 4.7, 5.8], "RPBE": [1.11, 1.14, 1.1, 3.1, 4.4], "bonds_at_the_saddle": "C–H 2.22 Å", "log10_prefactor": 13.7}]}, "the_precursor_alone": {"about": "One dose and purge of the precursor on the clean face at 400 °C, in rev-vdW-DF2's simulation.", "gases_given_off_less_taken_up_per_nm2": {"CH3NCH2(g)": 5.2, "Ti(N(CH3)2)2Cl2(g)": -2.7, "H2(g)": 2.6, "TiCl3(g)": 0.029}, "left_on_each_nm2": {"TiCl2*": 1.6, "TiCl4*": 0.44, "Ti*": 0.33, "Ti(CH3NCH2)(N(CH3)2)*": 0.1, "TiCl3*": 0.087}, "one_of_its_routes": "Ti(N(CH3)2)2Cl2(g) → TiCl2* + 2 CH3NCH2(g) + H2(g)", "steps": [{"step": "Ti(N(CH3)2)2Cl2(g) → Ti(N(CH3)2)2Cl2*", "values": "as above"}, {"step": "Ti(N(CH3)2)2Cl2* → Ti(CH3NCH2)(N(CH3)2)Cl2* + H*", "values": "as above"}, {"step": "Ti(CH3NCH2)(N(CH3)2)Cl2* → Ti(N(CH3)2)Cl2* + CH3NCH2*", "values": "as above"}, {"step": "Ti(N(CH3)2)Cl2* → TiCl2* + N(CH3)2*", "values": "as above"}, {"step": "N(CH3)2* → CH3NCH2* + H*", "values": "as above"}, {"step": "CH3NCH2* → CH3NCH2(g)", "times": "2", "values": "as above"}, {"step": "2 H* → H2*", "rev-vdW-DF2": [-0.61, 0.27, 9.3, 9.9, 10.3], "r²SCAN+rVV10": [-0.36, 0.49, 7.0, 8.0, 8.7], "optB88-vdW": [-0.51, 0.43, 7.6, 8.5, 9.1], "RPBE": [-0.54, 0.39, 8.1, 8.9, 9.4], "bonds_at_the_saddle": "H–H 1.19 Å", "log10_prefactor": 12.3}, {"step": "H2* → H2(g)", "rev-vdW-DF2": [0.12, 0.12, 13.0, 13.1, 13.1], "r²SCAN+rVV10": [0.17, 0.17, 12.6, 12.7, 12.8], "optB88-vdW": [0.13, 0.13, 13.0, 13.1, 13.1], "RPBE": [-0.07, 0.0, 13.0, 13.1, 13.1], "log10_prefactor": 14.1}]}, "by_thermodynamics": {"about": "Each reactant's most favourable overall reaction by itself or with the film, whatever its rate, among the calculated solids and this network's gases, by rev-vdW-DF2's free energy at 300 °C.", "Ti(N(CH3)2)2Cl2": {"reaction": "Ti(N(CH3)2)2Cl2(g) → 1/2 TiN(s) + C(s) + 1/2 TiCl4(g) + 3/4 N2(g) + 3 CH4(g)", "electronic energy, and free energy at 200, 300 and 400 °C with each gas at 1 bar, in eV": {"rev-vdW-DF2": [-1.68, -3.88, -4.27, -4.66], "r²SCAN+rVV10": [-1.72, -3.92, -4.32, -4.71], "optB88-vdW": [-1.69, -3.89, -4.29, -4.68], "RPBE": [-2.0, -4.2, -4.6, -4.99]}, "agreement": "The functionals agree on the sign at 300 °C, where they differ by up to 0.33 eV, or 8% of its mean size."}, "(CH3)3CNH2": {"reaction": "(CH3)3CNH2(g) → 5/4 C(s) + 1/2 N2(g) + 11/4 CH4(g)", "electronic energy, and free energy at 200, 300 and 400 °C with each gas at 1 bar, in eV": {"rev-vdW-DF2": [-0.53, -2.19, -2.48, -2.77], "r²SCAN+rVV10": [-0.49, -2.15, -2.44, -2.73], "optB88-vdW": [-0.62, -2.29, -2.58, -2.87], "RPBE": [-0.92, -2.58, -2.88, -3.17]}, "agreement": "The functionals agree on the sign at 300 °C, where they differ by up to 0.44 eV, or 17% of its mean size."}}, "decomposition_in_the_gas": {"method": "Single points in Gaussian bases in our DFT code, on PBE0-D3(BJ) structures, for the single steps that a search with the learned potential OrbMol-v2 found likeliest. Saddles have transition-state theory's rates, and bonds that break without one a ceiling, from rejoining at every collision. The rates are for 10 Pa of the vapour in 100 Pa of N2, and are forward ones alone, so less is lost where the products rejoin. Surfaces, chains and routes of several steps aren't counted, and can be far faster. Against 5 measured rates of silanes' and aluminium alkyls' eliminations at high pressure, the rates were off by a mean factor of 18.1 in ωB97M-V, 19.8 in PBE0-D3(BJ) and 86.0 in r²SCAN-D4. As free-energy barriers, in ωB97M-V, 8 differences between them of over 0.2 eV (0.68 on average) were 29% off, and 100% had the right sign. So ωB97M-V missed our pass mark (tenfold, with differences under 50% off and 85% right in sign). No transition metal's rate was checked, nor the slowing at low pressure. These rates aren't in the simulation.", "Ti(N(CH3)2)2Cl2": {"fastest_at_400_°C": "Ti(N(CH3)2)2Cl2 → Ti(CH3NCH2)Cl2 + HN(CH3)2", "log10 of the calculated channels' forward rate per second at 200, 300 and 400 °C": {"ωB97M-V": [-5.5, -2.4, -0.1], "PBE0-D3(BJ)": [-4.7, -1.2, 0.9], "r²SCAN-D4": [-6.1, -1.7, 0.5], "ωB97M(2)": [-5.4, -2.3, -0.1], "CCSD(T)": [-5.7, -2.2, 0.0]}}, "(CH3)3CNH2": {"fastest_at_400_°C": "(CH3)3CNH2 → CH3C(CH3)NH2 + CH3", "log10 of a ceiling on the calculated channels' forward rate per second at 200, 300 and 400 °C": {"ωB97M-V": [-17.9, -11.6, -7.0], "PBE0-D3(BJ)": [-16.1, -9.9, -5.6], "r²SCAN-D4": [-13.8, -7.9, -3.9], "ωB97M(2)": [-18.6, -12.3, -7.6], "CCSD(T)": [-18.3, -11.8, -7.1]}}}}, "simulated_growth": {"about": "Simulated every 25 °C. Growth is the metal's atoms a nm² in the last cycle, and counts from 0.15. It's unlimited, as in chemical vapour deposition, if it's over 30 or if a dose of the precursor by itself still deposits over a quarter as much after 200 to 1,900 s of it, on the shared steps, which lack any traps or routes that this cycle's add. That deposit may then still be changing, by tenfold or more. What one reactant deposits otherwise is named at about that share, and etching is a net loss of the metal. Such rates assume an endless supply of gas. Self-limited growth needn't be saturated, since the cycle may clear the residues that stop a reactant by itself. A window is where growth is self-limited, the metal's share of the deposit is within 9 at.% of the film's, the precursor doesn't go on depositing with its residues, and no foreign solid is named. One is named only if it's favoured at the end of every dose (in unlimited growth, of the precursor's), among the elements and the incomplete set of compounds, nearly all binary, that were calculated. The face also has to hold over one atom a nm² of each of its foreign elements, even if only in whole ligands, so a solid may be favoured within a window too. Of several, the one that gains most for each of its atoms is named, though another may be more stable. All four functionals put every checked deposition from a halide, a carbonyl or RuO4 too far uphill, by about half of its enthalpy's mean size, so a lack of growth, or etching, may be false even where they agree.", "doubt": "On a nitride the model has only some of the states through which a real cycle may run, and the metal has to lose its halogens and organic ligands before it joins the film. That can decide the outcome, so a lack of growth may be false. In rev-vdW-DF2 a deposit of another composition grows at 450 to 650 °C, which doesn't count as the film. At 450 °C the solids gain 0 N for each Ti. What the precursor deposits by itself may be the film, or a solid that would soon cover the face, though it grows at this face's rates. The precursor's carbon has no sink in the model's main runs, so any that stays shuts the face, and limits the growth by assumption. A lack of deposition by the precursor alone, or a window's upper end, is therefore no sign that it's stable. In the other limit, if its carbon can also become graphite with no barrier, which may be too easy, the precursor alone first goes on depositing at 450 °C in rev-vdW-DF2. Only bare C atoms and chains become graphite, so any other fragments can jam the face, and delay that by over 100 K.", "rev-vdW-DF2": {"outcomes": {"50 to 200 °C": "no growth of TiN", "225 to 325 °C": "no growth of TiN, with solid C favoured", "350 to 425 °C": "no growth of TiN", "450 to 650 °C": "unlimited growth, off the film's composition"}, "°C": [100, 150, 200, 250, 300, 350, 400], "Ti in a cycle": [0, 0, 0, 0, 0, 0.013, 0.048], "N in a cycle": [0, 0, 0, 0, 0, 0.0057, 0], "Ti from the precursor alone, with no sink for its carbon": [0, 0, 0, 0, 0, 0.015, 0.062], "Ti from the precursor alone, if its residues can form solids, and its carbon graphite, with no barrier": [0, 0, 0, 0, 0, 0.015, 0.062], "C left in broken ligands by its first dose": [0, 0, 0, 0.026, 0.22, 0.62, 0.2], "at_400_°C_where_the_cycles_give_no_growth": {"left_on_each_nm2": {"TiCl4*": 2.1, "Ti*": 1.1, "TiCl2*": 0.26, "TiCl3*": 0.077}, "most_limiting_step": "TiCl3* → TiCl3(g), in the dose and purge of Ti(N(CH3)2)2Cl2. Its barrier on the bare face is 3.32 eV. Made ten times faster both ways, it raises the growth a few cycles later from 0.048 to 0.2, the most of 28 tried that pile up no residue. Over the last 20 of 200 more cycles the mean growth is 0.21 with that haste, and 0.048 without."}}, "r²SCAN+rVV10": {"outcomes": {"50 to 225 °C": "no growth of TiN", "250 to 400 °C": "no growth of TiN, with solid C favoured", "425 °C": "self-limited growth", "450 to 650 °C": "unlimited growth, off the film's composition, with solid TiC favoured"}, "°C": [100, 150, 200, 250, 300, 350, 400], "Ti in a cycle": [0, 0, 0, 0, 0, 0, 0.058], "N in a cycle": [0, 0, 0, 0, 0, 0, 0.055], "Ti from the precursor alone, with no sink for its carbon": [0, 0, 0, 0, 0, 0, 0], "Ti from the precursor alone, if its residues can form solids, and its carbon graphite, with no barrier": [0, 0, 0, 0, 0, 0, 0], "C left in broken ligands by its first dose": [0, 0, 0, 0.047, 0.68, 1.7, 1.6], "at_400_°C_where_the_cycles_give_no_growth": {"left_on_each_nm2": {"TiCl4*": 1.5, "Ti(N(CH3)2)2N*": 0.35, "Ti*": 0.28, "TiCl2*": 0.18}}}, "optB88-vdW": {"outcomes": {"50 to 200 °C": "no growth of TiN", "225 to 325 °C": "no growth of TiN, with solid C favoured", "350 to 400 °C": "no growth of TiN", "425 to 650 °C": "unlimited growth, off the film's composition"}, "°C": [100, 150, 200, 250, 300, 350, 400], "Ti in a cycle": [0, 0, 0, 0, 0, 0.011, 0.065], "N in a cycle": [0, 0, 0, 0, 0, 0, 0], "Ti from the precursor alone, with no sink for its carbon": [0, 0, 0, 0, 0, 0.019, 0.078], "Ti from the precursor alone, if its residues can form solids, and its carbon graphite, with no barrier": [0, 0, 0, 0, 0, 0.019, 0.078], "C left in broken ligands by its first dose": [0, 0, 0, 0.038, 0.34, 0.34, 0.018], "at_400_°C_where_the_cycles_give_no_growth": {"left_on_each_nm2": {"TiCl4*": 2.2, "Ti*": 1.1, "TiCl2*": 0.21, "TiCl3*": 0.063}, "most_limiting_step": "TiCl3* → TiCl3(g), in the dose and purge of Ti(N(CH3)2)2Cl2. Its barrier on the bare face is 3.41 eV. Made ten times faster both ways, it raises the growth a few cycles later from 0.065 to 0.29, the most of 27 tried that pile up no residue. Over the last 20 of 200 more cycles the mean growth is 0.29 with that haste, and 0.065 without."}}, "RPBE": {"outcomes": {"50 to 650 °C": "no growth of TiN"}, "°C": [100, 150, 200, 250, 300, 350, 400], "Ti in a cycle": [0, 0, 0, 0, 0, 0, 0], "N in a cycle": [0, 0, 0, 0, 0, 0, 0], "Ti from the precursor alone, with no sink for its carbon": [0, 0, 0, 0, 0, 0, 0], "Ti from the precursor alone, if its residues can form solids, and its carbon graphite, with no barrier": [0, 0, 0, 0, 0, 0, 0], "C left in broken ligands by its first dose": [0, 0, 0, 0, 0, 0, 0], "at_400_°C_where_the_cycles_give_no_growth": {"left_on_each_nm2": {}, "most_limiting_step": "Ti(N(CH3)2)2Cl2* → Ti(N(CH3)2)2Cl* + Cl*, in the dose and purge of Ti(N(CH3)2)2Cl2. Its barrier on the bare face is 1.03 eV. Made ten times faster both ways, it raises the growth a few cycles later from 5.4e-08 to 2.5e-07, the most of 28 tried that pile up no residue. Over the last 20 of 200 more cycles the mean growth is 4.5e-07 with that haste, and 5.4e-08 without."}}, "rev-vdW-DF2, if every adsorbate crowds every other": {"50 to 250 °C": "no growth of TiN", "275 °C": "no growth of TiN, with solid C favoured", "300 to 425 °C": "no growth of TiN", "450 to 500 °C": "unlimited growth, off the film's composition", "525 °C": "unlimited growth, off the film's composition, with solid TiH2 favoured", "550 to 650 °C": "unlimited growth, off the film's composition"}, "rev-vdW-DF2, if a metal atom can join or leave the film with one halogen, as at a kink": {"50 to 200 °C": "no growth of TiN", "225 to 275 °C": "no growth of TiN, with solid C favoured", "300 to 425 °C": "no growth of TiN", "450 to 650 °C": "unlimited growth, off the film's composition"}}, "one_simulated_cycle": {"about": "Cycle 100 of rev-vdW-DF2's simulation at 400 °C, on each nm². Only the largest amounts are given.", "doses": [{"dose": "Ti(N(CH3)2)2Cl2", "gases_given_off_less_taken_up": {"CH3NCH2(g)": 0.28, "Ti(N(CH3)2)2Cl2(g)": -0.14, "H2(g)": 0.14, "TiCl3(g)": 0.088}, "left_after_its_purge": {"TiCl4*": 2.1, "Ti*": 1.1, "TiCl2*": 0.32, "TiCl3*": 0.085}, "change_in_solids": {}}, {"dose": "(CH3)3CNH2", "gases_given_off_less_taken_up": {"(CH3)3CNH2(g)": -0.96, "CH3C(CH3)NH(g)": 0.93, "CH3(g)": 0.81, "H2(g)": 0.41, "CH4(g)": 0.12, "CH3C(CH2)CH3(g)": 0.029, "NH3(g)": 0.029}, "left_after_its_purge": {"TiCl4*": 2.1, "Ti*": 1.1, "TiCl2*": 0.26, "TiCl3*": 0.077}, "change_in_solids": {"Ti(s)": 0.032}}]}, "simulated_window_up_to_400_°C": {"rev-vdW-DF2": "none", "r²SCAN+rVV10": "none", "optB88-vdW": "none", "RPBE": "none", "agreement": "No functional has one.", "rev-vdW-DF2, if every adsorbate crowds every other": "none", "rev-vdW-DF2, if the steps whose tops weren't found have no barrier": "none", "rev-vdW-DF2, if a metal atom can join or leave the film with one halogen, as at a kink": "none"}}